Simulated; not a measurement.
{"formula": "ZnGa2Al4", "space_group": "R-3m", "property": "relaxed structure and formation energy", "method": {"name": "r²SCAN", "program": "dft", "known_error": "On alloys and other crystals with few anions or none in our tests, it missed measured formation enthalpies by 0.05 eV per atom and volumes by 1.5% on average. Its competing phases and elements may have used any of our builds. Put on one zero, their energies agreed within 0.13 meV per atom in nine of ten, but about one magnetic run in fifty ended in another state."}, "notes": ["A learned potential took the relaxation's first steps, and DFT finished it. No distortion of lower symmetry was looked for, except any that an order of spins or orbitals brings, so the crystal may be unstable against one.", "The hull is built from a list of measured and predicted phases of these elements, in the same method. Most of those were relaxed by a learned potential and then loosely by DFT, which in a few left the potential's cell as it was.", "The states at the Fermi level are averaged over about 0.1 eV.", "A label such as Al1 counts that element's sites, in the structure's order.", "The formation energy is relative to hcp Zn, α-Ga and fcc Al.", "Our list of phases has no other structure of this formula, so none was compared."], "values": {"formation_energy_eV_per_atom": 0.065, "energy_above_hull_meV_per_atom": 65, "cohesive_energy_eV_per_atom": 3.01, "band_gap_eV": 0.0, "states_at_fermi_level_per_eV_per_atom": 0.35, "unenhanced_sommerfeld_coefficient_mJ_per_K2_per_mol_of_atoms": 0.82, "density_g_per_cm3": 4.63, "volume_Å3_per_atom": 16.03, "magnetic_order": "none", "dimensions_of_bonding": 3, "is_polar": false, "nearest_neighbours_Å": {"Zn–Al": 2.74, "Al–Al": 2.81, "Ga–Al": 2.82}, "neighbours": {"Zn": "6 Al at 2.74 Å and 6 Zn at 2.86 Å [cuboctahedron]", "Ga": "6 Al (3 at 2.82 and 3 at 2.84 Å) and 6 Ga at 2.86 Å [cuboctahedron]", "Al1": "9 Al (3 at 2.81 and 6 at 2.86 Å) and 3 Ga at 2.84 Å [cuboctahedron]", "Al2": "3 Zn at 2.74 Å, 3 Ga at 2.82 Å and 6 Al at 2.86 Å [cuboctahedron]"}, "lowest_mixture_of_other_formulas": [{"formula": "Al", "share_of_atoms": 0.571}, {"formula": "Ga", "share_of_atoms": 0.286}, {"formula": "Zn", "share_of_atoms": 0.143}], "energy_above_that_mixture_meV_per_atom": 65}, "structure": {"cell": {"a": 2.86, "c": 47.523}, "sites": [["Zn", "3a", 0, 0, 0], ["Ga", "6c", 0, 0, 0.4275], ["Al", "6c", 0, 0, 0.1427], ["Al", "6c", 0, 0, 0.2872]], "relaxed_in": "r²SCAN", "before_relaxation": {"source": "a calculated one from the Alexandria database", "space_group": "R-3m", "cell": {"a": 2.85, "c": 50.243}, "sites": [["Zn", "3a", 0, 0, 0], ["Ga", "6c", 0, 0, 0.4274], ["Al", "6c", 0, 0, 0.1428], ["Al", "6c", 0, 0, 0.2875]]}}, "notes_on_the_results": {"notes": ["The relaxed crystal is itself among the listed phases, one from Alexandria.", "No moments survive from a start with parallel spins."]}, "run_times": {"relaxation_and_ground_state": ["The learned potential PET-MAD, first guess at the structure, which DFT may not use (7 atoms): 15 s on 4 vCPUs (AMD EPYC).", "r²SCAN single point, 4 runs (7 atoms): from 4 s (361 k-points, light settings) to 8 s (968 k-points) on 4 vCPUs (AMD EPYC), summing to 24 s.", "r²SCAN relaxation (7 atoms, 338 k-points, 17 steps): 29 s on 4 vCPUs (AMD EPYC).", "r²SCAN relaxation (7 atoms, 968 k-points, 5 steps): 10 s on 16 vCPUs (AMD EPYC).", "r²SCAN single point with band energies (7 atoms, 392 k-points, bands at 228 k-points): 13 s on 4 vCPUs (AMD EPYC).", "Together these used 8.1 vCPU-minutes."]}}